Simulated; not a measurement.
{"formula": "Y6Mg5Ag", "space_group": "Cmmm", "property": "Bader charges", "method": {"name": "r²SCAN, with Bader's analysis of the density", "program": "our DFT code", "known_error": "In our tests on over 100 crystals, our DFT code's and VASP's mean charges of an element differed by 0.01 e in the median, and by about 0.3 e at most, in perchlorates, where our DFT code's match a calculation with all the electrons."}, "notes": ["Sites are numbered by element in the order of the structure's list, and are given only where an element's atoms differ by 0.05 e or more.", "A Bader charge is not an oxidation state: in a salt it's usually smaller, and in an alloy it also counts how the atoms share the space.", "Our own script averages the atoms' charges, and gives any maximum of the density on a bond between two like atoms of a non-metal or metalloid to those atoms.", "Electrons between the atoms, as in an electride, count as an atom's unless the density has a maximum there."], "values": {"mean_charges_e": {"Y": 1.12, "Mg": -0.9, "Ag": -2.21}, "charges_of_unlike_sites_e": {"Y1": 1.2, "Y2": 1.08, "Mg1": -0.98, "Mg2": -0.88, "Mg3": -0.89}, "mean_basin_volumes_Å3": {"Y": 22.5, "Mg": 30.1, "Ag": 38.7}}, "structure": {"cell": {"a": 5.356, "b": 16.077, "c": 7.537}, "sites": [["Y", "4k", 0, 0, 0.2591], ["Y", "8n", 0, 0.3378, 0.2543], ["Mg", "2b", 0.5, 0, 0], ["Mg", "4i", 0, 0.1688, 0], ["Mg", "4j", 0, 0.1734, 0.5], ["Ag", "2c", 0.5, 0, 0.5]], "relaxed_in": "r²SCAN", "starting_structure": "a calculated one from the Alexandria database"}, "ground_state": {"method": "r²SCAN", "program": "our DFT code", "energy_above_hull_meV_per_atom": 18, "magnetic_order": "none"}, "run_times": {"this_property": ["Our DFT code, r²SCAN single point with Bader charges (12 atoms, 270 k-points): 12 s on 16 vCPUs (AMD EPYC)."]}}